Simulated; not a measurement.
{"formula": "Tm5V2O12", "space_group": "C2/m", "property": "magnetic ground state among collinear orders", "method": {"name": "r²SCAN+U (U = 1 eV on V)", "program": "our DFT code", "known_error": "On oxides and halides with a U in our tests, it told rightly whether a magnet has a net moment or is an antiferromagnet in 158 of 184, missed measured ordered moments by 0.3 μB on average, and gave an order to 10 of 11 that really have none. Its competing phases and elements may have used any of our builds. Put on one zero, their energies agreed within 0.13 meV per atom in nine of ten, but about one magnetic run in fifty ended in another state."}, "notes": ["The moments are spins alone, and a site's is that within a sphere whose radius is about 0.4 of its atom's shortest bond.", "Tm is calculated as trivalent, with its 4f electrons held in the core, so their moment and levels are left out. Its PAW file is pslibrary's, regenerated with an added f projector that was set by agreement with VASP.", "Tm's empty 4f level may really lie below the conduction band, and narrow the gap.", "A U can give moments to a compound with one d electron that really has none, as it does the metal SrVO₃, and VO₂, whose ions really pair."], "caution": "Some of these results are doubtful; see the notes after them.", "values": {"magnetic_order_without_4f_moments": "antiferromagnetic", "kind_of_order_is_decided_in_this_method": true, "net_moment_without_4f_moments_μB_per_formula_unit": 0.0, "site_moments_without_4f_moments_μB": {"V": [0.41, -0.41]}, "list_of_orders": [{"order": "the ground state's order (spins opposed in none of the V–V pairs at 2.63 Å, all at 3.03 Å, half at 5.97 Å and all at 7.13 Å)", "energy_meV_per_magnetic_atom": -1.5}, {"order": "spins opposed in none of the V–V pairs at 2.63 Å, none at 3.03 Å, none at 5.97 Å and all at 7.13 Å", "energy_meV_per_magnetic_atom": -1.2}, {"order": "spins opposed in none of the V–V pairs at 2.63 Å, none at 3.03 Å, all at 5.97 Å and all at 7.13 Å", "energy_meV_per_magnetic_atom": -1.1}, {"order": "spins opposed in none of the V–V pairs at 2.63 Å, all at 3.03 Å, half at 5.97 Å and none at 7.13 Å", "energy_meV_per_magnetic_atom": -0.4}, {"order": "parallel spins", "energy_meV_per_magnetic_atom": 0}, {"order": "spins opposed in all of the V–V pairs at 2.63 Å, all at 3.03 Å, none at 5.97 Å and none at 7.13 Å", "energy_meV_per_magnetic_atom": 142}]}, "structure": {"cell": {"a": 11.93, "b": 5.658, "c": 7.132, "beta": 107.51}, "sites": [["Tm", "2a", 0, 0, 0], ["Tm", "4i", 0.3054, 0, 0.1411], ["Tm", "4i", 0.3113, 0, 0.6713], ["V", "4h", 0, 0.2332, 0.5], ["O", "4i", 0.0004, 0, 0.6874], ["O", "4i", 0.4997, 0, 0.3174], ["O", "8j", 0.1533, 0.2506, 0.0755], ["O", "8j", 0.1606, 0.2591, 0.5801]], "relaxed_in": "r²SCAN+U (U = 1 eV on V)", "starting_structure": "a calculated one from the Alexandria database"}, "ground_state": {"method": "r²SCAN+U", "program": "our DFT code", "energy_above_hull_meV_per_atom": 7}, "notes_on_the_results": {"notes": ["By their coarse meshes of k-points, the list's energies can be several meV off.", "Spins are parallel out to 2.64 Å, and opposed in all of the V–V pairs at 3.02 Å. The spins form (1 1 −1) layers 2.0 to 2.3 Å apart, two up and two down.", "This is the lowest state found from 14 collinear starts. The list's distances and energies, per V, are from rougher runs with fewer k-points, on the structure relaxed from parallel spins. With the two compared states relaxed and with the full k-points, this state lies 2.3 meV per V below parallel spins. The list leaves out further states, from 0.0 up. In the list, the state at +142 is a metal."]}}